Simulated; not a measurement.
{"what": "The least recoil energy that knocks WO off a surface, as in sputtering and in the ion step of plasma atomic layer etching", "surface": "W(110), with half a layer of O in threefold hollows (2×1)", "kick": "It's given to the group WO, led by its W, with ligands that it shared with its neighbours, along the outward normal. All its atoms get the same velocity, whereas a real collision usually hits one. Of a recoil of the W alone, only 92% would be the motion of the group as a whole, so its threshold could be quite different.", "series": "Other records change the material, its ending, the modifier, its coverage, the kicked atoms or the angle.", "method": "Born–Oppenheimer molecular dynamics in plane-wave PAW DFT, with r²SCAN in VASP, a cutoff of 400 eV and no dipole correction. It has a shifted 2×2 mesh, Gaussian smearing of 0.2 eV, whose free energy it follows, and the PAW files O and W.", "search": "The kicked atoms are given one common velocity, and the rest start still, at 0 K. Velocity Verlet moves them on VASP's forces, with no thermostat and a time step that keeps each move under about 0.1 Å. As bonds stretch, the electrons are solved again from spin-polarised starts, and a lower state is taken. A trial near the threshold then goes back to about where that state became the lower. The energy that it still gains is added to the outward motion of the kicked atoms and their ligands. A trial ends once the leading atom has turned back, or has come clear, with whatever it carries, by 2.5 Å more than the covalent radii's sum and at least 4 Å, or by 0.8 Å less once it's over the whole slab and pulled by under 0.2 eV/Å. One that does neither in 1.6 ps or 700 steps, or that nears the slab's next image, counts as not leaving. One that is clear counts as leaving if it has energy to spare. That is its kinetic energy along the normal, less the binding that remains and the numerical drift of the total energy, of which a hot molecule, or one with atoms that weren't kicked, is charged only its rise's share. The binding comes from the slab and the fragment calculated apart, each neutral and as it stands. Kicks are tried until one that takes it off and one that doesn't lie within 6%. That assumes that a stronger kick never does less, which can fail where the atom runs into others or can take them with it. Where that seemed likely, a weaker kick was tried too.", "limits": "This is one site and one direction, and counts only the first flight. What leaves is taken to be neutral, and the electrons stay in their lowest state that was found. Their total spin is free to change, which a real flight may be too quick for, and would then cost more. There are no vibrations, which would spread the threshold, and no spin–orbit coupling, which would lower it for a heavy open-shell atom. It isn't the ion energy at which sputtering begins, since an ion passes on only part of its energy, and that has to be turned outwards.", "check_against_measurements": "Three thresholds in r²SCAN were checked against electron-beam damage. A threshold's largest part is the energy to free an atom, which was checked by 24 elements' cohesive energies, without zero-point or spin–orbit terms. In r²SCAN those are a mean of 0.36 eV (6%) off, and the differences between elements 0.51 eV (25%), of which 94% have the right sign. The three thresholds meet the marks that were set beforehand, but those differences miss theirs, of 20%, so a comparison between elemental solids is rough. W's own cohesive energy is 8.06 eV, 9.4% under the measured one (Kittel, 2005). Its bonds to other elements weren't checked.", "slab": "W₆₄O₈, over 113 Å². The slab was cut from the bulk crystal, with 4 atomic layers. The lowest 2 are held at the bulk's places. Its lattice is r²SCAN+rVV10's, from our DFT code. Its free atoms were relaxed in r²SCAN in VASP, to a largest force of 0.02 eV/Å.", "threshold_in_r²SCAN": {"eV": 12.9, "between_eV": [12.86, 13.4], "found": "where the spare energy vanishes, by interpolation", "the_W_leaves_just_above_it_as": "W"}, "the_kicked_atoms": {"about": "In r²SCAN, before the kick. Bonds are judged by distance, up to 1.25 times the covalent radii's sum, but none is counted between a compound's cations, and only one for an H on a non-metal. Bader's charges scatter by about 0.1 e between like atoms.", "kicked_mass_Da": 199.8, "depth_of_the_W_under_the_highest_atom_Å": 1.14, "bonds_to_the_rest_Å": {"W–W": [2.61, 2.71, 2.74, 2.74, 2.76, 2.87, 3.13, 3.14, 3.18, 3.19], "W–O": [2.06], "O–W": [2.05, 2.06]}, "bonds_within_the_group_Å": {"W–O": [2.05]}, "in_the_way": "Going straight, a kicked W would pass 1.72 Å from O 67. They're 2.06 Å apart at rest, and their covalent radii sum to 2.28. So it probably has to squeeze past, and the threshold may not be a measure of its bonds alone.", "Bader_charges_e": {"the_kicked_W": 0.59, "the_whole_group": -0.45, "mean_of_the_atoms_that_hold_it": {"O": -1.04, "W": 0.28}}}, "frozen_removal_energy": {"about": "The energy to take the kicked atoms far away with every atom frozen, theirs and the slab's, as single points on the r²SCAN structure. The slab and the free atoms are each neutral, and each the lowest that a few starting spins led to. The other methods start from r²SCAN's electronic states, and only rVV10 has long-range dispersion. Nothing relaxes, so it's more than a desorption energy.", "eV": {"r²SCAN": 13.49, "r²SCAN+rVV10": 13.99, "PBEsol": 14.42, "RPBE": 11.74}, "the_methods": "agree that it costs energy", "spread_eV": 2.68, "spread_%_of_r²SCAN's": 19.9, "moments_in_r²SCAN_μB": {"free WO": 4, "the slab that is left": 0.0}}, "trials_in_r²SCAN": [{"kick_eV": 10.93, "outcome": "the W turned back", "after_fs": 233, "steps_calculated": 81, "highest_rise_of_the_group's_centre_Å": 2.93, "gained_by_changes_of_spin_state_eV": 0.01, "drift_of_the_total_energy_%_of_the_kick": -0.1}, {"kick_eV": 12.34, "outcome": "the W turned back", "kicked_atoms_that_the_W_left_behind": ["O"], "after_fs": 336, "steps_calculated": 116, "highest_rise_of_the_group's_centre_Å": 3.54, "gained_by_changes_of_spin_state_eV": 0.01, "drift_of_the_total_energy_%_of_the_kick": -0.1}, {"kick_eV": 12.86, "outcome": "W comes clear, but would fall back", "kicked_atoms_that_the_W_left_behind": ["O"], "after_fs": 381, "steps_calculated": 129, "highest_rise_of_the_group's_centre_Å": 4.81, "kinetic_energy_along_the_normal_eV": 0.15, "binding_that_remains_eV": 0.2, "spare_eV": -0.05, "gained_by_changes_of_spin_state_eV": 0.04, "drift_of_the_total_energy_%_of_the_kick": -0.1}, {"kick_eV": 13.4, "outcome": "W leaves", "kicked_atoms_that_the_W_left_behind": ["O"], "after_fs": 305, "steps_calculated": 104, "highest_rise_of_the_group's_centre_Å": 4.95, "kinetic_energy_along_the_normal_eV": 0.59, "binding_that_remains_eV": 0.2, "spare_eV": 0.41, "gained_by_changes_of_spin_state_eV": 0.03, "drift_of_the_total_energy_%_of_the_kick": -0.2}, {"kick_eV": 14.55, "outcome": "W leaves", "kicked_atoms_that_the_W_left_behind": ["O"], "after_fs": 240, "steps_calculated": 87, "highest_rise_of_the_group's_centre_Å": 4.47, "kinetic_energy_along_the_normal_eV": 1.25, "binding_that_remains_eV": 0.21, "spare_eV": 1.02, "gained_by_changes_of_spin_state_eV": 0.06, "drift_of_the_total_energy_%_of_the_kick": 0.1}, {"kick_eV": 15.5, "outcome": "W leaves", "kicked_atoms_that_the_W_left_behind": ["O"], "after_fs": 256, "steps_calculated": 89, "highest_rise_of_the_group's_centre_Å": 5.41, "kinetic_energy_along_the_normal_eV": 1.58, "binding_that_remains_eV": 0.17, "spare_eV": 1.41, "gained_by_changes_of_spin_state_eV": 0.02, "drift_of_the_total_energy_%_of_the_kick": 0.0}, {"kick_eV": 19.18, "outcome": "WO leaves", "after_fs": 178, "steps_calculated": 75, "highest_rise_of_the_group's_centre_Å": 5.12, "kinetic_energy_along_the_normal_eV": 4.91, "binding_that_remains_eV": 0.23, "spare_eV": 4.63, "drift_of_the_total_energy_%_of_the_kick": 0.3}], "the_slowest_flight_that_left": {"about": "In r²SCAN, after the kick of 13.4 eV. The rise, the kinetic energy and the pull are along the normal, for the centre of mass of the kicked atoms with any ligands that hung on them, less any that have broken away. Their moment is that within the PAW spheres, which hold only part of it.", "columns": ["fs", "rise_Å", "kinetic_energy_eV", "the_cell's_potential_energy_eV", "pull_back_eV_per_Å", "moment_μB"], "rows": [[15.45, 0.54, 11.08, 1.97, 6.32, 0.0], [32.02, 1.04, 8.45, 4.1, 3.81, 0.0], [49.95, 1.53, 6.75, 5.28, 4.0, 1.55], [70.95, 2.02, 4.79, 6.6, 2.59, 2.28], [94.95, 2.5, 3.55, 8.33, 3.9, 2.85], [127.95, 3.0, 1.6, 10.27, 1.93, 4.04], [172.95, 3.51, 0.86, 11.44, 2.44, 4.34], [235.94, 4.01, 0.45, 11.29, -1.41, 4.5], [250.94, 4.51, 0.67, 11.23, 0.23, 4.51]], "hardest_pull_eV_per_Å": 6.32, "at_a_rise_of_Å": 0.54, "as_W_comes_clear": {"angle_from_the_normal_deg": 27, "kinetic_energy_of_its_sideways_motion_eV": 0.16, "kinetic_energy_of_the_slab_eV": 1.07, "largest_move_of_an_atom_of_the_slab_Å": 0.8}}, "tests_of_the_method": {"The frozen removal energy in r²SCAN on a Γ-centred 3×3 mesh": {"eV": 13.67, "difference_eV": 0.18, "difference_%": 1.3}, "The frozen removal energy in r²SCAN with harder or semicore PAW files at 600 eV": {"eV": 13.33, "difference_eV": -0.16, "difference_%": -1.2}}, "structure": {"about": "In Å, with atoms counted from 0.", "cell": [[10.951, 0.0, 0.0], [-3.65, 10.325, 0.0], [0.0, 0.0, 21.9]], "symbols": ["W", "W", "W", "W", "W", "W", "W", "W", "W", "W", "W", "W", "W", "W", "W", "W", "W", "W", "W", "W", "W", "W", "W", "W", "W", "W", "W", "W", "W", "W", "W", "W", "W", "W", "W", "W", "W", "W", "W", "W", "W", "W", "W", "W", "W", "W", "W", "W", "W", "W", "W", "W", "W", "W", "W", "W", "W", "W", "W", "W", "W", "W", "W", "W", "O", "O", "O", "O", "O", "O", "O", "O"], "positions": [[0.913, 1.291, 2.0], [0.0, 3.872, 2.0], [-0.913, 6.453, 2.0], [-1.825, 9.034, 2.0], [3.65, 1.291, 2.0], [2.738, 3.872, 2.0], [1.825, 6.453, 2.0], [0.913, 9.034, 2.0], [6.388, 1.291, 2.0], [5.476, 3.872, 2.0], [4.563, 6.453, 2.0], [3.65, 9.034, 2.0], [9.126, 1.291, 2.0], [8.213, 3.872, 2.0], [7.301, 6.453, 2.0], [6.388, 9.034, 2.0], [1.825, 2.581, 4.235], [0.913, 5.162, 4.235], [0.0, 7.744, 4.235], [2.738, 0.0, 4.235], [4.563, 2.581, 4.235], [3.65, 5.162, 4.235], [2.738, 7.744, 4.235], [5.476, 0.0, 4.235], [7.301, 2.581, 4.235], [6.388, 5.162, 4.235], [5.476, 7.744, 4.235], [8.213, 0.0, 4.235], [-0.913, 2.581, 4.235], [-1.825, 5.162, 4.235], [-2.738, 7.744, 4.235], [0.0, 0.0, 4.235], [2.718, 3.888, 6.457], [1.805, 6.469, 6.458], [0.893, 9.051, 6.457], [3.63, 1.307, 6.458], [5.466, 3.883, 6.503], [4.553, 6.464, 6.504], [3.641, 9.045, 6.503], [6.379, 1.302, 6.504], [8.194, 3.888, 6.457], [7.281, 6.469, 6.458], [6.368, 9.051, 6.457], [9.106, 1.307, 6.458], [-0.009, 3.883, 6.503], [-0.922, 6.464, 6.504], [-1.834, 9.045, 6.503], [0.903, 1.302, 6.504], [3.543, 5.25, 8.65], [2.631, 7.832, 8.649], [5.369, 0.087, 8.65], [4.456, 2.669, 8.649], [6.414, 5.128, 8.712], [5.502, 7.71, 8.712], [4.589, 10.291, 8.712], [7.327, 2.548, 8.712], [9.019, 5.25, 8.65], [8.107, 7.832, 8.649], [10.844, 0.087, 8.65], [9.932, 2.669, 8.649], [0.938, 5.128, 8.712], [0.026, 7.71, 8.712], [-0.887, 10.291, 8.712], [1.852, 2.548, 8.712], [4.99, 6.066, 9.851], [4.078, 8.647, 9.851], [6.815, 0.904, 9.851], [5.903, 3.485, 9.851], [-0.486, 6.066, 9.851], [-1.398, 8.647, 9.85], [1.34, 0.904, 9.851], [0.428, 3.485, 9.851]], "held_atoms": [0, 1, 2, 3, 4, 5, 6, 7, 8, 9, 10, 11, 12, 13, 14, 15, 16, 17, 18, 19, 20, 21, 22, 23, 24, 25, 26, 27, 28, 29, 30, 31], "kicked_atoms": [52, 64], "direction_of_the_kick": [0, 0, 1], "moves_of_over_0.2_Å_by_the_end_of_the_trial_at_13.4_eV": {"W 48": [0.14, -0.15, -0.04], "W 52": [-0.43, -0.64, 4.95], "W 56": [0.04, 0.16, -0.23], "O 64": [-0.32, 0.09, -0.15], "O 65": [0.2, 0.01, -0.08], "O 67": [-0.35, -0.68, 0.23]}}, "run_times": ["r²SCAN relaxation in VASP (72 atoms): 1,340 s on 32 vCPUs (AMD EPYC).", "single point in VASP (r²SCAN), 11 runs (70 to 72 atoms): 288 to 2,852 s each on 32 vCPUs (AMD EPYC, Intel Xeon).", "single points of a free atom or molecule in VASP, in several spin states (r²SCAN), 4 runs (1 to 2 atoms): 173 to 588 s each on 16 vCPUs (AMD EPYC, Intel Xeon).", "a leg of a r²SCAN trajectory in VASP, 29 runs (72 atoms): 1,735 to 10,409 s each on 32 vCPUs (AMD EPYC, Intel Xeon).", "single points in VASP (r²SCAN, r²SCAN+rVV10, PBEsol, RPBE), 2 runs (70 to 72 atoms): 363 to 963 s each on 32 vCPUs (AMD EPYC).", "single points of a free atom or molecule in VASP, in several spin states (r²SCAN, r²SCAN+rVV10, PBEsol, RPBE) (2 atoms): 425 s on 16 vCPUs (AMD EPYC).", "r²SCAN single point in VASP, with Bader's charges by critic2 (72 atoms): 254 s on 32 vCPUs (AMD EPYC)."]}